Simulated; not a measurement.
{"formula": "Ti2CrPt", "space_group": "P4/mmm", "property": "magnetic ordering temperature, exchange couplings and magnons", "method": {"name": "r²SCAN linear response, with a classical Monte Carlo", "program": "The DFT code and UppASD 6.0.2"}, "notes": ["The spins are turned slightly, with all the electrons free to relax, and the energy is mapped on E = −Σ J e·e over pairs of unit vectors, so a positive J favours parallel spins.", "The Curie–Weiss temperature is much rougher than an ordering temperature, and can have the wrong sign where couplings compete.", "A coupling's neighbours are the number of such pairs that an atom of its first site has, on average.", "The values leave out spin–orbit coupling.", "The remaining notes are on the crystal's structure and ground state.", "r²SCAN puts the magnetic metals Cr, Fe and Co too low in energy beside many of their compounds, so one that has been made can seem unstable, most of all where that element is among its competing phases.", "r²SCAN can give a metal moments that are too large, or that the real one lacks, and can choose the wrong order."], "caution": "Some of these results are doubtful; see the notes after them.", "structure": {"cell": {"a": 3.102, "c": 6.115}, "sites": [["Ti", "2g", 0, 0, 0.2355], ["Cr", "1c", 0.5, 0.5, 0], ["Pt", "1d", 0.5, 0.5, 0.5]], "relaxed_in": "r²SCAN", "starting_structure": "a calculated one from the Alexandria database"}, "values": {"curie_temperature_K": 502, "mean_field_temperature_K": 717, "curie_weiss_temperature_K": 717, "model_keeps_the_order": true, "magnon_bandwidth_meV": 475, "mean_spins_by_hirshfeld_partitioning_μB": {"Cr": 1.17}, "chief_couplings": [{"pair": "Cr–Cr", "distance_Å": 3.1, "neighbours": 4, "J_meV": 32.3}, {"pair": "Cr–Cr", "distance_Å": 4.39, "neighbours": 4, "J_meV": 7.6}, {"pair": "Cr–Cr", "distance_Å": 6.11, "neighbours": 2, "J_meV": 3.3}, {"pair": "Cr–Cr", "distance_Å": 6.2, "neighbours": 4, "J_meV": 2.1}, {"pair": "Cr–Cr", "distance_Å": 6.86, "neighbours": 8, "J_meV": 1.1}, {"pair": "Cr–Cr", "distance_Å": 7.53, "neighbours": 8, "J_meV": 0.8}]}, "ground_state": {"method": "r²SCAN", "program": "dft", "energy_above_hull_meV_per_atom": 71, "magnetic_order": "ferromagnetic"}, "notes_on_the_results": {"notes": ["In this calculation it is a metal. The moment on Ti (0.36 μB) counts as induced, and not as a spin. Induced moments are by Hirshfeld's partitioning. The spins of Cr are given the atoms' own moments, by Hirshfeld's partitioning, since the DFT code's figure for the moment that turns with each is much smaller, or of the other sign. The magnons depend on that choice, and are rough.", "All of one atom's couplings add up to: Cr +185 meV. The model fades them out between 12 and 24 Å, and each sum is of the faded ones, though the chief couplings are given whole.", "In the model this order is stable against every small turn, so no spiral, canting or other order lies lower.", "Moments this small change their size as they turn, which the model leaves out, so the temperatures may be wrong by a factor of two or more.", "The magnons are from linear spin-wave theory without anisotropy, and the stiffness D of ħω = Dq² is 1910 meV Å², the geometric mean of three principal values that run from 1100 to 2500. That is an exchange stiffness A of 5.5 pJ/m. The stiffness is for the crystal's own net moment, which is 0.36 times the sum of the model's spins. With the two so far apart, neither stiffness is given as a value. The higher magnons would be broadened by the electrons' spin flips. The model holds these small moments at a fixed size, so its magnons may be far off.", "The response is on a k-mesh of 1,600 points, with a smearing of 0.1 eV.", "A metal's distant couplings converge slowly. In our test on 142 metals of up to 16 atoms, by the force theorem, a k-mesh 1.5 times as fine, with the couplings faded out by 36 Å, changed the mean-field temperature by a median 1%. It changed those stiffnesses and magnon speeds that we would give as values by a median 3%, and one in ten by over 14%, and it reversed the order's stability against small turns in 9 of the metals."]}, "run_times": {"this_property": ["r²SCAN single point (4 atoms, 216 k-points, spin-polarised, light settings): 6 s on 4 vCPUs (AMD EPYC).", "r²SCAN single point with exchange couplings (4 atoms, 1,600 k-points, spin-polarised): 3.6 min on 4 vCPUs (Intel Xeon).", "UppASD, classical Heisenberg Monte Carlo temperature scan with the model's ground state and spin waves (1 spin and 475 couplings per cell, supercells of some thousands of spins): 7.5 min on 2 vCPUs (AMD EPYC).", "Together these used 30 vCPU-minutes."]}}